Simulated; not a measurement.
{"formula": "YAl3N4", "space_group": "Cm", "property": "elastic stiffness", "method": {"name": "r²SCAN, from the stresses under strains of about 1% with the atoms relaxed, at 0 K", "program": "dft", "known_error": "In our tests of r²SCAN on semiconductors and insulators without moments, the bulk modulus was typically 6% from the measured one (167 crystals), and the shear modulus 4%, mostly too high (57)."}, "notes": ["The constants are the independent ones, in Voigt's notation, with x along a and y in the plane of a and b.", "The first three moduli are a polycrystal's, as Hill's means of Reuss's and Voigt's bounds, and they give the sound speeds and the Debye temperature. The hydrostatic bulk modulus is a single crystal's, in the limit of zero pressure. The minimum conductivity is Cahill's estimate of what vibrations alone would carry in the same solid fully disordered, at high temperature, and isn't the crystal's.", "An elastically stable crystal can still have unstable vibrations.", "The remaining notes are on the crystal's structure and ground state.", "The gap in r²SCAN is typically 20 to 30% too narrow, by our tests."], "structure": {"cell": {"a": 11.845, "b": 3.27, "c": 5.734, "beta": 118.32}, "sites": [["Y", "2a", 0, 0, 0], ["Al", "2a", 0.236, 0, 0.8851], ["Al", "2a", 0.4981, 0, 0.4855], ["Al", "2a", 0.7509, 0, 0.4139], ["N", "2a", 0.0531, 0, 0.6809], ["N", "2a", 0.3038, 0, 0.2897], ["N", "2a", 0.5733, 0, 0.2668], ["N", "2a", 0.7878, 0, 0.784]], "relaxed_in": "r²SCAN", "starting_structure": "an ordered model of a disordered alloy, made by putting other elements into a structure from the Materials Project or the Crystallography Open Database and relaxing it with the learned potential PET-OMat"}, "values": {"bulk_modulus_GPa": 168, "shear_modulus_GPa": 64.1, "young_modulus_GPa": 171, "poisson_ratio": 0.33, "elastically_stable": true, "elastic_constants_GPa": {"C11": 262, "C12": 107, "C13": 121, "C22": 299, "C23": 109, "C33": 282, "C44": 47.1, "C55": 43.6, "C66": 75.6, "C15": -6.3, "C25": -1.7, "C35": -0.6, "C46": -4.3}, "density_g_per_cm3": 3.84, "hydrostatic_bulk_modulus_GPa": 168, "bulk_modulus_bounds_GPa": [168, 169], "shear_modulus_bounds_GPa": [61.1, 67.0], "universal_anisotropy_index": 0.48, "bulk_over_shear_modulus": 2.63, "young_moduli_along_x_y_z_GPa": [195, 240, 212], "linear_compressibilities_along_x_y_z_per_TPa": [2.18, 1.88, 1.89], "longitudinal_sound_speed_km_per_s": 8.13, "transverse_sound_speed_km_per_s": 4.09, "mean_sound_speed_km_per_s": 4.58, "debye_temperature_K": 592, "minimum_lattice_thermal_conductivity_W_per_m_K": 1.7}, "ground_state": {"method": "r²SCAN", "program": "dft", "energy_above_hull_meV_per_atom": 276, "magnetic_order": "none"}, "run_times": {"this_property": ["r²SCAN relaxation in a fixed cell for the elastic constants, 3 runs (8 atoms, 200 k-points): from 4 s (2 steps) to 10 s (4 steps) on 16 vCPUs, summing to 21 s.", "r²SCAN relaxation in a fixed cell for the elastic constants, 6 runs (8 atoms, 200 k-points): from 8 s (4 steps) to 39 s (5 steps) on 4 vCPUs, summing to 2.3 min.", "Together these used 15 vCPU-minutes."]}}